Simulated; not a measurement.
{"formula": "Ga2V3O8", "space_group": "C2/c", "property": "band gap", "method": {"name": "HSE06, without phonons or spin–orbit coupling", "program": "dft", "known_error": "In our tests on seven magnetic oxides of Ti or V, HSE06's gap was 0.9 to 2.2 eV wider than the measured one."}, "notes": ["The least direct gap is taken within one spin.", "HSE06's band edges were sought on its k-mesh, at points where the ground state's bands lie at or near their edges, and where its own levels pointed to a narrower gap. So a place that symmetry doesn't fix is usually taken from those bands, and is only rough.", "HSE06 can hold up moments and open a false gap in a compound that is really a metal, as many with one d electron or a mixed valence are.", "Coordinates of k are in the reciprocal axes of the conventional cell.", "The remaining notes are on the crystal's structure and ground state.", "r²SCAN+U can choose the wrong magnetic order, or give one to a crystal that really has none.", "With a U, an order of the d orbitals can distort a crystal far more than it really does."], "caution": "The crystal's structure or ground state is in some doubt; see the notes after the results.", "structure": {"cell": {"a": 5.902, "b": 11.497, "c": 8.255, "beta": 90.3}, "sites": [["Ga", "8f", 0.2472, 0.129, 0.3867], ["V", "4c", 0.25, 0.25, 0], ["V", "4e", 0, 0.3897, 0.25], ["V", "4e", 0, 0.8833, 0.25], ["O", "8f", 0.002, 0.3659, 0.4753], ["O", "8f", 0.0062, 0.1333, 0.9864], ["O", "8f", 0.24, 0.4974, 0.2397], ["O", "8f", 0.2488, 0.2582, 0.2464]], "relaxed_in": "r²SCAN+U (U = 1 eV on V)", "starting_structure": "a calculated one from the Alexandria database"}, "values": {"band_gap_eV": 1.84, "gap_type": "between opposite spins", "valence_top_at": "zone-boundary point k = (0, 1, 0)", "conduction_bottom_at": "near k = (0.4, 0, 0.38)", "least_direct_gap_eV": 2.0, "least_direct_gap_at": "near k = (0.31, 0.01, 0.27)", "sizes_of_the_largest_moments_within_atomic_spheres_μB": {"V": 1.5}}, "ground_state": {"method": "r²SCAN+U", "program": "dft", "energy_above_hull_meV_per_atom": 27, "band_gap_eV": 0.48, "magnetic_order": "ferrimagnetic", "kind_of_order_is_decided_in_this_method": false}, "notes_on_the_results": {"notes": ["The valence top is in the minority spin, and the conduction bottom in the other.", "The remaining notes are on the crystal's structure and ground state.", "The crystal's relaxation began in space group Cmce with 26 atoms in the primitive cell, and didn't keep that symmetry.", "The magnetic order is undecided, since the lowest states are too close to rank with confidence.", "The gap depends on the order: in r²SCAN+U and on the same k-points, another state, with opposed spins and no net moment, has a gap that is 0.11 eV wider.", "Against the structure on which the magnetic orders were first compared, the lowest one's relaxation shifts atoms by up to 0.07 Å."]}, "run_times": {"this_property": ["HSE06 single point with band energies (26 atoms, 24 k-points, bands at 3 k-points, spin-polarised): 89 s on 16 vCPUs (AMD EPYC)."]}}